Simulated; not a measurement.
{"material": "ZnS₀.₁₂₅Se₀.₈₇₅/Ge on Ge(110)", "family": "junctions between semiconductors of different families", "design": {"substrate": "Ge", "face": "110", "first": "ZnS0.125Se0.875", "second": "Ge"}, "junction": "ZnS₀.₁₂₅Se₀.₈₇₅/Ge on Ge(110)", "substrate": "Ge", "face": "110", "method": "VASP. Each layer is strained to the substrate's lattice and relaxed in r²SCAN+rVV10. Its band edges are HSE06's, plus the shift that spin–orbit coupling gives the valence edge in r²SCAN. A superlattice of the two, relaxed in r²SCAN, lines them up. An alloy's conduction edge is the centre of its lowest unfolded valley. Its valence edge comes from the centre of its cell's three top levels, split again by the standard three-band formula, with its parents' calculated splitting under this strain and the cell's own strength of spin–orbit coupling.", "check_against_measurements": {"summary": "Against 14 measured junctions between families, the barrier for holes missed by 0.38 eV on average and by up to 0.75. Ten have germanium or its tin alloy as one side, six of them from one laboratory, and all ten steps came out too large in size. Only two join a III–V to a II–VI, and both came out about 0.2 eV too small. The other two, with silicon and copper chloride, came out 0.6 eV too small, and silicon-rich layers were left out of these rules after that was seen. Ten were measured on (001), where the offset depends on the interface's make-up, and all were calculated on (110). Barriers for electrons missed by 0.34 on average, their changes were no better than predicting none, and the gaps weren't scored.", "properties": {"barrier for holes": {"bar": "missed, with values 0.38 eV off on average against a bar of 0.34, though its error in a change is 0.17 where predicting no change has 0.49", "least_change_taken_as_resolved": "0.65 eV"}}, "failed": {"barrier for electrons": "an error in a change of 0.34 eV, against a bar of 0.17 and 0.33 for predicting no change"}}, "limits": "The atoms are at rest and the interfaces abrupt. Each layer is taken as coherent and uniform, whether or not it could be grown so. This method's gaps are mostly too small, by up to about 0.3 eV in cubic III–V compounds, 0.5 in cubic II–VI ones and 0.9 in ZnO, so it can close a narrow gap that is really open. Real interfaces between families mix and dope each other, which is left out. Against the centre of the top levels in cells of 256 atoms, in r²SCAN without spin–orbit coupling, an alloy's valence edge was mostly within 0.04 eV, but up to 0.12 too low in alloys of very unlike anions, whose highest, partly localised level lay up to 0.18 above it. The small cell also mixes the valleys, so the conduction edge can lie 0.3 eV above the cell's lowest level, and is then uncertain by about 0.1.", "definition": "A barrier is the step in energy that a carrier meets in passing from the first layer into the second, as the mean of the superlattice's two interfaces. For electrons it is the second layer's conduction edge less the first's, and for holes the first layer's valence edge less the second's.", "barriers_eV": {"HSE06": {"electrons": -0.024, "holes": -1.598}, "HSE06 with spin–orbit coupling": {"electrons": -0.024, "holes": -1.597}}, "alignment_as_calculated": "of type I, with both carriers in the second layer, though its smaller barrier is near enough to zero for the method's error to change the type", "first_layer": {"material": "ZnS0.125Se0.875", "cell": "one special quasirandom structure of 32 atoms", "unstrained_a_by_Vegards_law_A": 5.613, "mean_strain_in_plane_percent": 0.66, "strain_along_growth_axis_percent": -0.47, "mean_tensile_stress_in_plane_GPa": 0.9, "mean_bond_lengths_A": {"Zn–S": 2.36, "Zn–Se": 2.449}, "band_gap_eV": {"HSE06": 2.434, "HSE06 with spin–orbit coupling": 2.338}, "HSE06_valleys_above_conduction_edge_eV": {"Γ": [0.0], "L": [1.19, 1.2, 1.29, 1.29], "X": [1.39, 1.38, 1.39], "Δ": [1.51, 1.51, 1.51]}, "splitting_of_top_two_valence_bands_from_its_parents_under_this_strain_eV": 0.047, "small_cells_own_highest_level_above_the_valence_edge_eV": 0.002, "structure_before_relaxing": {"cell_A": [[7.99, 0.0, 0.0], [0.0, 11.3, 0.0], [0.0, 0.0, 7.907]], "symbols": ["Zn", "S", "Zn", "Se", "Zn", "Se", "Zn", "S", "Zn", "Se", "Zn", "Se", "Zn", "Se", "Zn", "Se", "Zn", "Se", "Zn", "Se", "Zn", "Se", "Zn", "Se", "Zn", "Se", "Zn", "Se", "Zn", "Se", "Zn", "Se"], "positions_A": [[0.0, 0.0, 0.988], [0.0, 1.412, 2.965], [1.998, 2.825, 2.965], [1.998, 4.238, 0.988], [0.0, 0.0, 4.942], [0.0, 1.412, 6.918], [1.998, 2.825, 6.918], [1.998, 4.238, 4.942], [0.0, 5.65, 0.988], [0.0, 7.062, 2.965], [1.998, 8.475, 2.965], [1.998, 9.888, 0.988], [0.0, 5.65, 4.942], [0.0, 7.062, 6.918], [1.998, 8.475, 6.918], [1.998, 9.888, 4.942], [3.995, 0.0, 0.988], [3.995, 1.412, 2.965], [5.993, 2.825, 2.965], [5.993, 4.238, 0.988], [3.995, 0.0, 4.942], [3.995, 1.412, 6.918], [5.993, 2.825, 6.918], [5.993, 4.238, 4.942], [3.995, 5.65, 0.988], [3.995, 7.062, 2.965], [5.993, 8.475, 2.965], [5.993, 9.888, 0.988], [3.995, 5.65, 4.942], [3.995, 7.062, 6.918], [5.993, 8.475, 6.918], [5.993, 9.888, 4.942]]}, "structure_after_relaxing": {"cell_A": [[7.99, 0.0, 0.0], [0.0, 11.3, 0.0], [0.0, 0.0, 7.901]], "symbols": ["Zn", "S", "Zn", "Se", "Zn", "Se", "Zn", "S", "Zn", "Se", "Zn", "Se", "Zn", "Se", "Zn", "Se", "Zn", "Se", "Zn", "Se", "Zn", "Se", "Zn", "Se", "Zn", "Se", "Zn", "Se", "Zn", "Se", "Zn", "Se"], "positions_A": [[0.01, 0.064, 1.053], [0.014, 1.435, 2.973], [1.937, 2.82, 3.023], [1.991, 4.22, 0.999], [0.003, 0.054, 4.876], [0.014, 1.43, 6.907], [1.992, 2.874, 6.85], [1.988, 4.222, 4.924], [0.006, 5.641, 0.988], [0.008, 7.051, 2.976], [1.997, 8.469, 2.964], [1.982, 9.907, 0.995], [0.063, 5.585, 4.936], [0.006, 7.047, 6.899], [1.985, 8.478, 6.912], [1.986, 9.911, 4.931], [3.982, 0.007, 0.991], [3.985, 1.441, 2.97], [6.058, 2.765, 2.967], [6.002, 4.226, 1.001], [3.996, -0.001, 4.935], [3.982, 1.437, 6.906], [5.998, 2.82, 6.91], [6.0, 4.231, 4.925], [3.992, 5.632, 0.994], [3.987, 7.051, 2.976], [5.993, 8.461, 2.97], [6.004, 9.913, 0.996], [3.929, 5.576, 4.929], [3.986, 7.051, 6.899], [6.002, 8.471, 6.907], [6.007, 9.913, 4.931]]}}, "second_layer": {"material": "Ge", "cell": "four atoms", "unstrained_a_by_Vegards_law_A": 5.65, "mean_strain_in_plane_percent": 0.0, "strain_along_growth_axis_percent": -0.0, "mean_tensile_stress_in_plane_GPa": -0.1, "mean_bond_lengths_A": {"Ge–Ge": 2.447}, "band_gap_eV": {"HSE06": 0.812, "HSE06 with spin–orbit coupling": 0.716}, "HSE06_valleys_above_conduction_edge_eV": {"L": [-0.0, -0.0, 0.0, 0.0], "Γ": [0.09], "Δ": [0.24, 0.24, 0.24], "X": [0.44, 0.44, 0.44]}, "r2SCAN_splitting_of_top_two_valence_bands_eV": 0.0, "structure_before_relaxing": {"cell_A": [[3.995, 0.0, 0.0], [0.0, 5.65, 0.0], [0.0, 0.0, 3.995]], "symbols": ["Ge", "Ge", "Ge", "Ge"], "positions_A": [[0.0, 0.0, 0.999], [0.0, 1.412, 2.996], [1.998, 2.825, 2.996], [1.998, 4.238, 0.999]]}, "structure_after_relaxing": {"cell_A": [[3.995, 0.0, 0.0], [0.0, 5.65, 0.0], [0.0, 0.0, 3.995]], "symbols": ["Ge", "Ge", "Ge", "Ge"], "positions_A": [[0.0, 0.0, 0.999], [0.0, 1.412, 2.996], [1.998, 2.825, 2.996], [1.998, 4.238, 0.999]]}}, "superlattice_before_relaxing": {"cell_A": [[7.99, 0.0, 0.0], [0.0, 11.3, 0.0], [0.0, 0.0, 31.782]], "symbols": ["Zn", "S", "Zn", "Se", "Zn", "Se", "Zn", "S", "Zn", "Se", "Zn", "Se", "Zn", "Se", "Zn", "Se", "Zn", "Se", "Zn", "Se", "Zn", "Se", "Zn", "Se", "Zn", "Se", "Zn", "Se", "Zn", "Se", "Zn", "Se", "Zn", "S", "Zn", "Se", "Zn", "Se", "Zn", "S", "Zn", "Se", "Zn", "Se", "Zn", "Se", "Zn", "Se", "Zn", "Se", "Zn", "Se", "Zn", "Se", "Zn", "Se", "Zn", "Se", "Zn", "Se", "Zn", "Se", "Zn", "Se", "Ge", "Ge", "Ge", "Ge", "Ge", "Ge", "Ge", "Ge", "Ge", "Ge", "Ge", "Ge", "Ge", "Ge", "Ge", "Ge", "Ge", "Ge", "Ge", "Ge", "Ge", "Ge", "Ge", "Ge", "Ge", "Ge", "Ge", "Ge", "Ge", "Ge", "Ge", "Ge", "Ge", "Ge", "Ge", "Ge", "Ge", "Ge", "Ge", "Ge", "Ge", "Ge", "Ge", "Ge", "Ge", "Ge", "Ge", "Ge", "Ge", "Ge", "Ge", "Ge", "Ge", "Ge", "Ge", "Ge", "Ge", "Ge", "Ge", "Ge", "Ge", "Ge", "Ge", "Ge"], "positions_A": [[0.01, 0.064, 1.053], [0.014, 1.435, 2.973], [1.937, 2.82, 3.023], [1.991, 4.22, 0.999], [0.003, 0.054, 4.876], [0.014, 1.43, 6.907], [1.992, 2.874, 6.85], [1.988, 4.222, 4.924], [0.006, 5.641, 0.988], [0.008, 7.051, 2.976], [1.997, 8.469, 2.964], [1.982, 9.907, 0.995], [0.063, 5.585, 4.936], [0.006, 7.047, 6.899], [1.985, 8.478, 6.912], [1.986, 9.911, 4.931], [3.982, 0.007, 0.991], [3.985, 1.441, 2.97], [6.058, 2.765, 2.967], [6.002, 4.226, 1.001], [3.996, 11.299, 4.935], [3.982, 1.437, 6.906], [5.998, 2.82, 6.91], [6.0, 4.231, 4.925], [3.992, 5.632, 0.994], [3.987, 7.051, 2.976], [5.993, 8.461, 2.97], [6.004, 9.913, 0.996], [3.929, 5.576, 4.929], [3.986, 7.051, 6.899], [6.002, 8.471, 6.907], [6.007, 9.913, 4.931], [0.01, 0.064, 8.954], [0.014, 1.435, 10.873], [1.937, 2.82, 10.924], [1.991, 4.22, 8.9], [0.003, 0.054, 12.777], [0.014, 1.43, 14.808], [1.992, 2.874, 14.751], [1.988, 4.222, 12.825], [0.006, 5.641, 8.889], [0.008, 7.051, 10.877], [1.997, 8.469, 10.864], [1.982, 9.907, 8.896], [0.063, 5.585, 12.836], [0.006, 7.047, 14.8], [1.985, 8.478, 14.813], [1.986, 9.911, 12.831], [3.982, 0.007, 8.892], [3.985, 1.441, 10.871], [6.058, 2.765, 10.867], [6.002, 4.226, 8.902], [3.996, 11.299, 12.836], [3.982, 1.437, 14.807], [5.998, 2.82, 14.811], [6.0, 4.231, 12.825], [3.992, 5.632, 8.894], [3.987, 7.051, 10.876], [5.993, 8.461, 10.871], [6.004, 9.913, 8.897], [3.929, 5.576, 12.83], [3.986, 7.051, 14.8], [6.002, 8.471, 14.808], [6.007, 9.913, 12.831], [7.99, 0.0, 16.8], [7.99, 1.412, 18.798], [1.998, 2.825, 18.798], [1.998, 4.238, 16.8], [7.99, 0.0, 20.795], [7.99, 1.412, 22.793], [1.998, 2.825, 22.793], [1.998, 4.238, 20.795], [7.99, 0.0, 24.791], [7.99, 1.412, 26.788], [1.998, 2.825, 26.788], [1.998, 4.238, 24.791], [7.99, 0.0, 28.786], [7.99, 1.412, 30.783], [1.998, 2.825, 30.783], [1.998, 4.238, 28.786], [7.99, 5.65, 16.8], [7.99, 7.062, 18.798], [1.998, 8.475, 18.798], [1.998, 9.888, 16.8], [7.99, 5.65, 20.795], [7.99, 7.062, 22.793], [1.998, 8.475, 22.793], [1.998, 9.888, 20.795], [7.99, 5.65, 24.791], [7.99, 7.062, 26.788], [1.998, 8.475, 26.788], [1.998, 9.888, 24.791], [7.99, 5.65, 28.786], [7.99, 7.062, 30.783], [1.998, 8.475, 30.783], [1.998, 9.888, 28.786], [3.995, 0.0, 16.8], [3.995, 1.412, 18.798], [5.993, 2.825, 18.798], [5.993, 4.238, 16.8], [3.995, 0.0, 20.795], [3.995, 1.412, 22.793], [5.993, 2.825, 22.793], [5.993, 4.238, 20.795], [3.995, 0.0, 24.791], [3.995, 1.412, 26.788], [5.993, 2.825, 26.788], [5.993, 4.238, 24.791], [3.995, 0.0, 28.786], [3.995, 1.412, 30.783], [5.993, 2.825, 30.783], [5.993, 4.238, 28.786], [3.995, 5.65, 16.8], [3.995, 7.062, 18.798], [5.993, 8.475, 18.798], [5.993, 9.888, 16.8], [3.995, 5.65, 20.795], [3.995, 7.062, 22.793], [5.993, 8.475, 22.793], [5.993, 9.888, 20.795], [3.995, 5.65, 24.791], [3.995, 7.062, 26.788], [5.993, 8.475, 26.788], [5.993, 9.888, 24.791], [3.995, 5.65, 28.786], [3.995, 7.062, 30.783], [5.993, 8.475, 30.783], [5.993, 9.888, 28.786]]}, "superlattice_after_relaxing": {"cell_A": [[7.99, 0.0, 0.0], [0.0, 11.3, 0.0], [0.0, 0.0, 31.782]], "symbols": ["Zn", "S", "Zn", "Se", "Zn", "Se", "Zn", "S", "Zn", "Se", "Zn", "Se", "Zn", "Se", "Zn", "Se", "Zn", "Se", "Zn", "Se", "Zn", "Se", "Zn", "Se", "Zn", "Se", "Zn", "Se", "Zn", "Se", "Zn", "Se", "Zn", "S", "Zn", "Se", "Zn", "Se", "Zn", "S", "Zn", "Se", "Zn", "Se", "Zn", "Se", "Zn", "Se", "Zn", "Se", "Zn", "Se", "Zn", "Se", "Zn", "Se", "Zn", "Se", "Zn", "Se", "Zn", "Se", "Zn", "Se", "Ge", "Ge", "Ge", "Ge", "Ge", "Ge", "Ge", "Ge", "Ge", "Ge", "Ge", "Ge", "Ge", "Ge", "Ge", "Ge", "Ge", "Ge", "Ge", "Ge", "Ge", "Ge", "Ge", "Ge", "Ge", "Ge", "Ge", "Ge", "Ge", "Ge", "Ge", "Ge", "Ge", "Ge", "Ge", "Ge", "Ge", "Ge", "Ge", "Ge", "Ge", "Ge", "Ge", "Ge", "Ge", "Ge", "Ge", "Ge", "Ge", "Ge", "Ge", "Ge", "Ge", "Ge", "Ge", "Ge", "Ge", "Ge", "Ge", "Ge", "Ge", "Ge", "Ge", "Ge"], "positions_A": [[0.006, 0.043, 1.006], [0.025, 1.286, 3.024], [1.945, 2.654, 3.047], [1.992, 4.124, 1.04], [0.014, -0.103, 4.905], [0.02, 1.281, 6.919], [2.001, 2.718, 6.85], [1.995, 4.071, 4.933], [0.008, 5.614, 0.916], [0.017, 6.888, 3.012], [2.006, 8.298, 2.966], [1.988, 9.814, 1.022], [0.075, 5.432, 4.965], [0.017, 6.901, 6.916], [1.997, 8.331, 6.899], [1.999, 9.762, 4.919], [3.993, -0.019, 0.932], [3.994, 1.293, 3.009], [6.071, 2.598, 2.976], [6.007, 4.124, 1.02], [4.009, 11.149, 4.96], [3.993, 1.289, 6.921], [6.008, 2.672, 6.898], [6.008, 4.086, 4.917], [3.996, 5.6, 0.929], [3.991, 6.887, 3.016], [5.999, 8.279, 2.982], [6.005, 9.811, 1.038], [3.932, 5.42, 4.962], [3.995, 6.904, 6.916], [6.011, 8.319, 6.896], [6.017, 9.761, 4.922], [0.015, -0.091, 8.951], [0.018, 1.285, 10.863], [1.941, 2.662, 10.891], [1.998, 4.073, 8.885], [0.006, -0.11, 12.754], [0.009, 1.341, 14.762], [1.991, 2.861, 14.809], [1.985, 4.063, 12.774], [0.013, 5.492, 8.9], [0.013, 6.903, 10.887], [2.003, 8.318, 10.838], [1.992, 9.761, 8.878], [0.065, 5.413, 12.831], [0.008, 6.944, 14.778], [1.991, 8.443, 14.87], [1.988, 9.76, 12.793], [3.992, -0.141, 8.901], [3.991, 1.292, 10.879], [6.065, 2.612, 10.84], [6.01, 4.078, 8.885], [4.0, 11.132, 12.831], [3.982, 1.341, 14.786], [5.994, 2.8, 14.884], [6.002, 4.07, 12.789], [4.0, 5.48, 8.903], [3.991, 6.9, 10.884], [5.996, 8.307, 10.842], [6.01, 9.762, 8.878], [3.927, 5.394, 12.815], [3.984, 6.943, 14.76], [5.996, 8.428, 14.857], [6.012, 9.76, 12.789], [7.987, 0.029, 16.884], [7.982, 1.583, 18.786], [1.992, 2.991, 18.796], [1.994, 4.292, 16.731], [7.983, 0.155, 20.785], [7.983, 1.571, 22.783], [1.99, 2.983, 22.802], [1.99, 4.39, 20.801], [7.984, 0.158, 24.782], [7.985, 1.566, 26.783], [1.992, 2.98, 26.804], [1.99, 4.393, 24.802], [7.987, 0.167, 28.787], [7.986, 1.461, 30.856], [1.995, 2.851, 30.684], [1.995, 4.418, 28.796], [7.987, 5.681, 16.916], [7.983, 7.245, 18.8], [1.99, 8.654, 18.814], [1.995, 9.932, 16.739], [7.983, 5.803, 20.784], [7.983, 7.218, 22.782], [1.99, 8.63, 22.808], [1.99, 10.043, 20.816], [7.983, 5.805, 24.776], [7.985, 7.217, 26.767], [1.992, 8.628, 26.798], [1.99, 10.045, 24.803], [7.986, 5.828, 28.77], [7.988, 7.114, 30.84], [1.995, 8.509, 30.685], [1.996, 10.06, 28.789], [3.989, 0.033, 16.898], [3.99, 1.583, 18.796], [5.985, 2.996, 18.815], [5.987, 4.29, 16.751], [3.988, 0.153, 20.788], [3.987, 1.571, 22.782], [5.985, 2.982, 22.809], [5.986, 4.391, 20.815], [3.988, 0.157, 24.775], [3.989, 1.568, 26.768], [5.987, 2.979, 26.802], [5.987, 4.393, 24.804], [3.99, 0.174, 28.767], [3.996, 1.459, 30.836], [5.992, 2.855, 30.672], [5.987, 4.419, 28.788], [3.99, 5.686, 16.906], [3.99, 7.246, 18.796], [5.987, 8.659, 18.808], [5.985, 9.931, 16.725], [3.988, 5.804, 20.782], [3.987, 7.218, 22.782], [5.986, 8.63, 22.806], [5.986, 10.044, 20.814], [3.988, 5.804, 24.777], [3.989, 7.218, 26.769], [5.987, 8.628, 26.8], [5.986, 10.045, 24.802], [3.992, 5.833, 28.777], [3.995, 7.112, 30.855], [5.993, 8.515, 30.692], [5.987, 10.062, 28.791]]}, "run_times": ["r²SCAN+rVV10 relaxation of a strained layer in VASP, 2 runs (4 to 32 atoms): 65 to 1,414 s each on 16 vCPUs (AMD EPYC, Intel Xeon).", "r²SCAN and HSE06 levels of a strained layer in VASP, 2 runs (4 to 32 atoms): 246 to 1,566 s each on 16 vCPUs (AMD EPYC, Intel Xeon).", "r²SCAN levels of a strained layer, without and with spin–orbit coupling, in VASP, 2 runs (4 to 32 atoms): 62 to 558 s each on 16 vCPUs (AMD EPYC, Intel Xeon).", "r²SCAN relaxation of the superlattice in VASP (128 atoms): 3,481 s on 60 vCPUs (AMD EPYC)."]}